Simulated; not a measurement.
{"formula": "C8H2Cu2N12O", "space_group": "C2/c", "property": "electric field gradients and quadrupole couplings", "method": {"name": "r²SCAN+rVV10", "program": "dft", "known_error": "In our tests on 74 crystals, none a known magnet or with a U, 83 quadrupole couplings lay typically 10% from the measured ones, but small ones can be far off, and in four salts with nearly degenerate d orbitals Fe's Mössbauer splittings were mostly 1.6 to 3 times too large."}, "notes": ["The gradients are for atoms at rest. Vzz is the tensor's principal value of largest size. A coupling is the size of eQVzz/h, for the isotope's tabulated quadrupole moment Q (Stone, IAEA, INDC(NDS)-0833, 2021). A site's number counts its element's sites in the structure's order.", "The gradients are those of the magnetic state, whose order, uneven filling of the orbitals or slight distortion can give a site a gradient or an asymmetry that the structure's symmetry forbids. Where it makes a site's atoms differ, the largest is given. An NQR line leaves out the hyperfine field of that order, which would split it.", "Our tests had no ²H, and no ¹⁴N in a molecule. Where water or a CH₃, NH₃ or NH₄ group turns, a measured coupling is an average, and can be far smaller.", "The remaining notes are on the crystal's structure and ground state.", "Without a U, the gap in r²SCAN+rVV10 of a compound with moments on an open d shell can be several times too narrow.", "r²SCAN+rVV10 can choose the wrong magnetic order, or give one to a crystal that really has none."], "caution": "Some of these results are doubtful; see the notes after them.", "values": {"sites": {"Cu1": {"Vzz_1e21_V_per_m2": -18.3, "asymmetry": 0.18, "Vzz_axis": "at 89° to its shortest bond (to N)", "isotope": "63Cu", "quadrupole_coupling_size_MHz": 97.6, "highest_NQR_line_MHz": 49.0}, "Cu2": {"Vzz_1e21_V_per_m2": -12.4, "asymmetry": 0.05, "Vzz_axis": "at 89° to its shortest bond (to N)", "isotope": "63Cu", "quadrupole_coupling_size_MHz": 66.1, "highest_NQR_line_MHz": 33.1}, "C1": {"Vzz_1e21_V_per_m2": -2.43, "asymmetry": 0.1}, "C2": {"Vzz_1e21_V_per_m2": -2.73, "asymmetry": 0.22}, "C3": {"Vzz_1e21_V_per_m2": -2.7, "asymmetry": 0.07}, "C4": {"Vzz_1e21_V_per_m2": -2.59, "asymmetry": 0.06}, "O": {"Vzz_1e21_V_per_m2": -13.1, "asymmetry": 0.84, "isotope": "17O", "quadrupole_coupling_size_MHz": 8.09, "highest_NQR_line_MHz": 2.2}, "N1": {"Vzz_1e21_V_per_m2": 2.2, "asymmetry": 0.8, "isotope": "14N", "quadrupole_coupling_size_MHz": 1.09, "highest_NQR_line_MHz": 1.03}, "N2": {"Vzz_1e21_V_per_m2": 8.03, "asymmetry": 0.4, "isotope": "14N", "quadrupole_coupling_size_MHz": 3.97, "highest_NQR_line_MHz": 3.37}, "N3": {"Vzz_1e21_V_per_m2": -2.59, "asymmetry": 0.8, "isotope": "14N", "quadrupole_coupling_size_MHz": 1.28, "highest_NQR_line_MHz": 1.22}, "N4": {"Vzz_1e21_V_per_m2": 2.33, "asymmetry": 0.9, "isotope": "14N", "quadrupole_coupling_size_MHz": 1.15, "highest_NQR_line_MHz": 1.12}, "N5": {"Vzz_1e21_V_per_m2": 7.8, "asymmetry": 0.39, "isotope": "14N", "quadrupole_coupling_size_MHz": 3.85, "highest_NQR_line_MHz": 3.26}, "N6": {"Vzz_1e21_V_per_m2": 2.12, "asymmetry": 0.97, "isotope": "14N", "quadrupole_coupling_size_MHz": 1.05, "highest_NQR_line_MHz": 1.04}, "H": {"Vzz_1e21_V_per_m2": 3.83, "asymmetry": 0.1, "isotope": "2H", "quadrupole_coupling_size_MHz": 0.265, "highest_NQR_line_MHz": 0.205}}}, "structure": {"cell": {"a": 21.516, "b": 6.778, "c": 8.756, "beta": 99.92}, "sites": [["Cu", "4a", 0, 0, 0], ["Cu", "4c", 0.25, 0.25, 0], ["C", "8f", 0.0602, 0.3703, 0.1703], ["C", "8f", 0.1306, 0.4531, 0.8487], ["C", "8f", 0.1342, 0.0918, 0.4602], ["C", "8f", 0.2076, 0.1512, 0.3053], ["O", "4e", 0, 0.8665, 0.25], ["N", "8f", 0.0372, 0.2452, 0.0887], ["N", "8f", 0.0784, 0.4786, 0.7552], ["N", "8f", 0.0873, 0.1058, 0.5101], ["N", "8f", 0.1741, 0.4112, 0.9421], ["N", "8f", 0.1882, 0.0641, 0.4193], ["N", "8f", 0.2313, 0.2215, 0.2083], ["H", "8f", 0.0349, 0.2252, 0.7502]], "relaxed_in": "r²SCAN+rVV10", "starting_structure": "a measured one from the Crystallography Open Database"}, "ground_state": {"method": "r²SCAN+rVV10", "program": "dft", "energy_above_hull_meV_per_atom": 391, "magnetic_order": "ferromagnetic", "kind_of_order_is_decided_in_this_method": false}, "notes_on_the_results": {"notes": ["By Löwdin's projections, Cu1's d orbitals hold 9.23 electrons, and dxy + dx²−y² − (dxz + dyz)/2 − dz² is −0.66, with z along the axis of Vzz; Cu2's d orbitals hold 9.24 electrons, and dxy + dx²−y² − (dxz + dyz)/2 − dz² is −0.63, with z along the axis of Vzz. These counts move charge from anions to cations, so they compare only between sites with like neighbours, and to about 0.03 electron. A positive imbalance makes Vzz more positive, but uneven p orbitals, which aren't counted, often outweigh it.", "Where the asymmetry is near 1, Vzz's sign and axis say little.", "The remaining notes are on the crystal's structure and ground state.", "The magnetic order is undecided, since the lowest states are too close to rank with confidence.", "The gap depends on the order: in r²SCAN+rVV10 and on the same k-points, another state, with opposed spins and no net moment, has a gap that is 0.18 eV wider."]}, "run_times": {"this_property": ["r²SCAN+rVV10 single point with electric field gradients (50 atoms, 72 k-points, spin-polarised): 77 s on 16 vCPUs (AMD EPYC).", "r²SCAN+rVV10 single point (50 atoms, 72 k-points, spin-polarised): 1.8 min on 16 vCPUs (AMD EPYC).", "Together these used 49 vCPU-minutes."]}}